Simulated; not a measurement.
{"formula": "Ba3Sr2Sb3", "space_group": "P6_3/mcm", "property": "effective masses", "method": {"name": "r²SCAN+rVV10 without spin–orbit coupling or phonons, as the bare bands' conductivity masses, averaged over each edge's carriers at 300 K", "program": "The DFT code and BoltzTraP2 26.3.1", "known_error": "We have no test on magnets, whose masses depend strongly on the functional."}, "notes": ["A carrier's mass is the harmonic mean over directions.", "The distance to the next band is the least at one k-point, among the states within 0.1 eV of the edge.", "The masses are averaged over magnetic domains.", "Spin–orbit coupling on its heavy atoms can change the masses markedly.", "The moments are held in their order, which a real crystal may have lost at 300 K. Another order, even of nearly the same energy, can halve or double a heavy mass.", "The remaining notes are on the crystal's structure and ground state.", "r²SCAN+rVV10 can choose the wrong magnetic order, or give one to a crystal that really has none."], "structure": {"cell": {"a": 9.866, "c": 7.527}, "sites": [["Ba", "6g", 0.2551, 0, 0.25], ["Sr", "4d", "1/3", "2/3", 0], ["Sb", "6g", 0.6062, 0, 0.25]], "relaxed_in": "r²SCAN+rVV10", "starting_structure": "a calculated one, made by putting other elements into a structure from the Materials Project or the Crystallography Open Database and relaxing it with the learned potential PET-OMat"}, "values": {"electron_mass_mₑ": 0.35, "electron_masses_by_direction_mₑ": {"in the ab plane": 0.41, "along c": 0.28}, "electron_density_of_states_mass_mₑ": 0.35, "effective_density_of_conduction_states_at_300_K_per_cm3": 5.1e+18, "distance_to_the_next_conduction_band_of_its_spin_eV": 0.12, "hole_mass_mₑ": 2.4, "hole_masses_by_direction_mₑ": {"in the ab plane": 1.9, "along c": 5.8}, "hole_density_of_states_mass_mₑ": 3.6, "effective_density_of_valence_states_at_300_K_per_cm3": 1.7e+20, "distance_to_the_next_valence_band_of_its_spin_eV": 0.0}, "ground_state": {"method": "r²SCAN+rVV10", "program": "dft", "energy_above_hull_meV_per_atom": 9, "magnetic_order": "antiferromagnetic"}, "notes_on_the_results": {"notes": ["The magnetic cell is twice as large as the crystal's primitive cell. That folds the bands, so the next band can be the same one, brought from another wavevector.", "The remaining notes are on the crystal's structure and ground state.", "Each spin is spread over several atoms or lies between them. The spin density's absolute value adds up to 0.89 μB per formula unit, and the moments within atomic spheres, without their signs, to 0.10. The state that counts as parallel spins has a net moment of 1.00 μB per formula unit."]}, "run_times": {"this_property": ["r²SCAN+rVV10 single point with band energies, 6 runs (32 atoms, 48 k-points, spin-polarised): from 83 s (bands at 12 k-points) to 12 min (bands at 320 k-points) on 16 vCPUs (Intel Xeon), summing to 45 min.", "BoltzTraP2, band interpolation and Boltzmann transport (32 atoms, 12 bands, 394 irreducible k-points): 6 s on 16 vCPUs (AMD EPYC).", "Together these used 12 vCPU-hours."]}}